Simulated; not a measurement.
{"formula": "KPaGeO5", "space_group": "C2/c", "property": "band gap", "method": {"name": "HSE06, without phonons or spin–orbit coupling, but for the values that name the coupling", "program": "dft", "known_error": "In our three tests on gaps that end in an empty f level, HSE06 without spin–orbit coupling lay 0 to 1.1 eV above the measured optical gap."}, "notes": ["HSE06's band edges were sought on its k-mesh, at points where the ground state's bands lie at or near their edges, and where its own levels pointed to a narrower gap. So a place that symmetry doesn't fix is usually taken from those bands, and is only rough.", "The change that spin–orbit coupling makes to the gap is from HSE06 made self-consistent with it.", "Coordinates of k are in the reciprocal axes of the conventional cell.", "The remaining notes are on the crystal's structure and ground state.", "Few compounds of Pa have been made, so a missing competing phase is likelier than usual."], "structure": {"cell": {"a": 7.373, "b": 9.701, "c": 8.026, "beta": 114.9}, "sites": [["K", "4e", 0, 0.3343, 0.25], ["Pa", "4a", 0, 0, 0], ["Ge", "4e", 0, 0.6852, 0.25], ["O", "4e", 0, 0.0675, 0.25], ["O", "8f", 0.088, 0.2088, 0.621], ["O", "8f", 0.1903, 0.425, 0.8963]], "relaxed_in": "r²SCAN", "starting_structure": "a calculated one from the Alexandria database"}, "values": {"band_gap_eV": 5.31, "gap_type": "indirect, but nearly direct", "valence_top_at": "near k = (0.43, 0.02, 0.02)", "conduction_bottom_at": "zone-boundary point k = (0.5, 0.5, 0)", "least_direct_gap_eV": 5.32, "least_direct_gap_at": "zone-boundary point k = (0.5, 0.5, 0)", "band_gap_with_spin_orbit_eV": 4.96, "gap_type_with_spin_orbit": "direct, or nearly so", "least_direct_gap_with_spin_orbit_eV": 4.96}, "ground_state": {"method": "r²SCAN", "program": "dft", "energy_above_hull_meV_per_atom": 14, "band_gap_eV": 3.67, "band_gap_with_spin_orbit_eV": 3.35, "magnetic_order": "none"}, "run_times": {"this_property": ["HSE06 single point with band energies, 2 runs (16 atoms): 60 s (3×3×3 k-mesh, bands at 6 k-points) and 84 s (18 k-points, bands at 4 k-points) on 16 vCPUs.", "HSE06+SOC single point with band energies (16 atoms, 18 k-points, bands at 4 k-points): 6.8 min on 16 vCPUs (Intel Xeon).", "Together these used 2.5 vCPU-hours."]}}